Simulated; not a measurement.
{"formula": "MoFeSi", "space_group": "F-43m", "property": "orbital make-up of the electronic states", "method": {"name": "r²SCAN, with Löwdin's projections of the states", "program": "our DFT code", "known_error": "In our tests on 61 crystals, our DFT code and VASP agreed within 0.05 eV on a centre and 1 point on a share nine times in ten, but another choice of orbitals often changes a share by 10 to 60% of itself, and typically moves a centre by 0.1 eV, or by 0.3 for an early metal's d and 0.7 for a metal's p."}, "notes": ["Our DFT code projects the states on free atoms' orbitals, made orthogonal by Löwdin's method, and our own script averages over energy, so counts and shares are approximate.", "A shell's centre is the mean energy of the middle 80% of its filled states, over all its element's atoms, and its marks are the means around their 10% and 90% points. Its count includes its share of the bonds, so a formally empty shell has one too.", "Energies are from the Fermi level, and states are counted down to −12 eV, or −17 for Mo 4d and Si 3p. A shell may have gaps between its marks, so its centre is a mean and needn't be a level. Weight in a distant band can pull a mark far out, and the centre too.", "Densities of states are of both spins, and are converged to about 5%, except beside narrow peaks and in dips. Those at the Fermi level are averaged over about 0.1 eV, so beside a steep edge they take in its tail.", "The rest of the states lies in shells that aren't named, such as most elements' outer s, or in no orbital, as between the atoms. Most metals' empty p shells aren't projected on, so their neighbours' counts and shares take in part of that weight.", "The remaining notes are on the crystal's structure and ground state.", "r²SCAN puts the magnetic metals Cr, Fe and Co too low in energy beside many of their compounds, so one that has been made can seem unstable, most of all where that element is among its competing phases."], "caution": "Some of these results are doubtful; see the notes after them.", "structure": {"cell": {"a": 5.502}, "sites": [["Mo", "4a", 0, 0, 0], ["Fe", "4c", 0.25, 0.25, 0.25], ["Si", "4b", 0.5, 0.5, 0.5]], "relaxed_in": "r²SCAN", "starting_structure": "a calculated one from the Open Quantum Materials Database"}, "values": {"filled_shells": {"Mo 4d": {"electrons_per_atom": 5.2, "centre_eV": -2.58, "lower_mark_eV": -5.4, "upper_mark_eV": -0.9}, "Fe 3d": {"electrons_per_atom": 7.0, "centre_eV": -1.82, "lower_mark_eV": -3.9, "upper_mark_eV": -0.5}, "Si 3p": {"electrons_per_atom": 3.0, "centre_eV": -3.28, "lower_mark_eV": -5.1, "upper_mark_eV": -0.8}}, "states_at_the_fermi_level_per_eV_per_atom": 0.037, "mean_states_per_eV_per_atom_in_ranges_from_the_fermi_level": {"−1.5 to 0 eV": 1.1, "−0.3 to 0 eV": 0.42, "0 to 0.3 eV": 0.015, "0 to 1.5 eV": 0.23}, "shares_at_the_fermi_level_percent": {"Fe 3d": 63, "Mo 4d": 21, "Si 3p": 9, "the rest": 7}, "states_at_the_fermi_level_per_eV_per_atom_of_its_element": {"Mo 4d": 0.023, "Fe 3d": 0.07, "Si 3p": 0.01}}, "ground_state": {"method": "r²SCAN", "program": "our DFT code", "energy_above_hull_meV_per_atom": 110, "magnetic_order": "none"}, "notes_on_the_results": {"notes": ["Averaged over about 0.1 eV, the curve that gives the ranges' means has 0.115 at its own Fermi level, so the figures at the Fermi level depend much on how the states are smeared and sampled.", "Within 1.5 eV of the Fermi level the density of states, per eV and atom and averaged over about 0.1 eV, is highest (2.02) at −1.40 eV. It stays above half of that from −2.28 to −0.93 eV, which reaches beyond those 1.5 eV. Within 1.5 eV of the Fermi level it is lowest (0.014) at +0.15 eV.", "The remaining notes are on the crystal's structure and ground state.", "The crystal lies 110 meV per atom above another structure of this formula, one from our own calculations in space group Cmcm.", "The ground state's bands, in r²SCAN, touch or overlap only slightly, and that functional can close a real gap."]}, "run_times": {"this_property": ["Our DFT code, r²SCAN single point with density of states (3 atoms, 11×11×11 k-mesh, 21×21×21 k-mesh for the density of states): 10 s on 4 vCPUs (AMD EPYC)."]}}